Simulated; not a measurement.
{"formula": "Cs2In2(Te4O10)(TeO3)2", "space_group": "P-1", "property": "formation and cohesive energy", "units": {"formation energy": "eV per atom", "cohesive energy": "eV per atom"}, "notes": ["The measured volume is a single paper's, mostly at room temperature, and other papers' can differ from it by 1 or 2%.", "These energies are for 0 K, without zero-point motion, and without spin–orbit coupling unless their method names it.", "The starting structure is a measured one from the Crystallography Open Database, with 26 atoms in the primitive cell.", "A method without structure_from relaxed the crystal itself. Its time sums all of its runs on this crystal, with any search of magnetic orders. A method with structure_from starts from that ground state, whose runs its time leaves out, and so does one with relaxed_again_from, which then relaxes the crystal by its own method. Runs on elements and free atoms, which many crystals share, are mostly left out too. Machines differ, so like runs' times can differ severalfold. K-points are counted before symmetry."], "calculated": {"the local density approximation": [{"method": "LDA", "program": "our DFT code", "notes": ["Its PAW files were made for PBE, and in tests two programs' LDA formation energies typically differed by 0.01 eV per atom, and by 0.02 in oxides."], "values": {"formation energy": -1.52}, "volume_above_measured_percent": -5.4, "vCPU_hours": 0.41, "longest_run": "Our DFT code, LDA single point with band energies (26 atoms, 24 k-points, bands at 88 k-points): 21 s on 16 vCPUs (Intel Xeon)"}], "GGAs": [{"method": "BLYP", "program": "our DFT code", "values": {"formation energy": -1.247}, "volume_above_measured_percent": 14.2, "vCPU_hours": 0.43, "longest_run": "Our DFT code, BLYP relaxation (26 atoms, 24 k-points, 9 steps): 24 s on 16 vCPUs (Intel Xeon)"}, {"method": "PBE", "program": "VASP 6.6.1", "values": {"formation energy": -1.269}, "volume_above_measured_percent": 7.8}, {"method": "PBE", "program": "our DFT code", "values": {"formation energy": -1.255}, "volume_above_measured_percent": 7.8, "vCPU_hours": 0.44, "longest_run": "Our DFT code, PBE relaxation (26 atoms, 24 k-points, 10 steps): 23 s on 16 vCPUs (Intel Xeon)"}, {"method": "PBEsol", "program": "our DFT code", "values": {"formation energy": -1.317}, "volume_above_measured_percent": 0.2, "vCPU_hours": 0.43, "longest_run": "Our DFT code, PBEsol single point (26 atoms, 24 k-points, spin-polarised): 27 s on 16 vCPUs (Intel Xeon)"}, {"method": "PBEsol", "program": "VASP 6.6.1", "values": {"formation energy": -1.331}, "volume_above_measured_percent": 0.2}, {"method": "revPBE", "program": "our DFT code", "values": {"formation energy": -1.142}, "volume_above_measured_percent": 16.1, "vCPU_hours": 0.44, "longest_run": "Our DFT code, revPBE single point (26 atoms, 80 k-points): 24 s on 16 vCPUs (Intel Xeon)"}, {"method": "RPBE", "program": "our DFT code", "values": {"formation energy": -1.136}, "volume_above_measured_percent": 18.2, "vCPU_hours": 0.44, "longest_run": "Our DFT code, RPBE single point with band energies (26 atoms, 24 k-points, bands at 85 k-points): 16 s on 16 vCPUs (AMD EPYC)"}], "GGAs with dispersion forces": [{"method": "BEEF-vdW", "program": "VASP 6.6.1", "values": {"formation energy": -1.299}, "volume_above_measured_percent": 8.6}, {"method": "optB86b-vdW", "program": "VASP 6.6.1", "values": {"formation energy": -1.388}, "volume_above_measured_percent": -0.3}, {"method": "optB88-vdW", "program": "VASP 6.6.1", "values": {"formation energy": -1.426}, "volume_above_measured_percent": 1.0}, {"method": "PBE+D3", "program": "our DFT code", "values": {"formation energy": -1.307}, "volume_above_measured_percent": 1.5, "vCPU_hours": 0.33, "longest_run": "Our DFT code, PBE+D3 single point (26 atoms, 100 k-points): 15 s on 16 vCPUs (AMD EPYC)"}, {"method": "rev-vdW-DF2", "program": "VASP 6.6.1", "values": {"formation energy": -1.372}, "volume_above_measured_percent": 0.5}, {"method": "revPBE+D3", "program": "our DFT code", "values": {"formation energy": -1.234}, "volume_above_measured_percent": 2.0, "vCPU_hours": 0.41, "longest_run": "Our DFT code, revPBE+D3 single point with band energies (26 atoms, 24 k-points, bands at 87 k-points): 20 s on 16 vCPUs (Intel Xeon)"}, {"method": "rVV10", "program": "VASP 6.6.1", "values": {"formation energy": -1.398}, "volume_above_measured_percent": 2.1}, {"method": "vdW-DF-cx", "program": "VASP 6.6.1", "values": {"formation energy": -1.344}, "volume_above_measured_percent": -0.7}, {"method": "vdW-DF2", "program": "VASP 6.6.1", "values": {"formation energy": -1.413}, "volume_above_measured_percent": 8.6}, {"method": "vdW-DF3-opt2", "program": "VASP 6.6.1", "values": {"formation energy": -1.401}, "volume_above_measured_percent": -0.5}], "meta-GGAs": [{"method": "LAK", "program": "VASP 6.6.1", "values": {"formation energy": -1.483}, "volume_above_measured_percent": 4.3}, {"method": "MS2", "program": "VASP 6.6.1", "values": {"formation energy": -1.356}, "volume_above_measured_percent": 2.9}, {"method": "revTPSS", "program": "VASP 6.6.1", "notes": ["In our tests this functional took one or more elements, which it isn't run on, to energies that seem too low by over 0.1 eV per atom. A compound could do the same."], "values": {"formation energy": -1.3}, "volume_above_measured_percent": 4.1}, {"method": "r²SCAN", "program": "our DFT code", "values": {"formation energy": -1.395, "cohesive energy": 3.9}, "volume_above_measured_percent": 2.6, "vCPU_hours": 0.43, "longest_run": "Our DFT code, r²SCAN single point with band energies (26 atoms, 24 k-points, bands at 111 k-points): 26 s on 16 vCPUs (Intel Xeon)"}, {"method": "r²SCAN", "program": "VASP 6.6.1", "values": {"formation energy": -1.414, "cohesive energy": 3.9}, "volume_above_measured_percent": 2.5}, {"method": "r²SCAN+D3", "program": "our DFT code", "values": {"formation energy": -1.424}, "volume_above_measured_percent": 0.0, "vCPU_hours": 0.5, "longest_run": "Our DFT code, r²SCAN+D3 single point with band energies (26 atoms, 24 k-points, bands at 88 k-points): 32 s on 16 vCPUs (Intel Xeon)"}, {"method": "r²SCAN+D4", "program": "our DFT code", "values": {"formation energy": -1.428}, "volume_above_measured_percent": 0.4, "vCPU_hours": 0.52, "longest_run": "Our DFT code, r²SCAN+D4 single point with band energies (26 atoms, 24 k-points, bands at 88 k-points): 31 s on 16 vCPUs (Intel Xeon)"}, {"method": "r²SCAN+rVV10", "program": "our DFT code", "values": {"formation energy": -1.444, "cohesive energy": 4.04}, "volume_above_measured_percent": -0.9, "vCPU_hours": 0.47, "longest_run": "Our DFT code, r²SCAN+rVV10 relaxation (26 atoms, 24 k-points, 8 steps): 21 s on 16 vCPUs (Intel Xeon)"}, {"method": "SCAN", "program": "VASP 6.6.1", "values": {"formation energy": -1.415}, "volume_above_measured_percent": 1.4}, {"method": "r²SCAN+rVV10, corrected for spin–orbit coupling", "program": "our DFT code", "structure_from": "r²SCAN+rVV10", "spin_orbit_shift_from": {"formation energy": "r²SCAN+rVV10+SOC in our DFT code"}, "values": {"formation energy": -1.431}, "vCPU_hours": 0.093, "longest_run": "Our DFT code, r²SCAN+rVV10+SOC single point with band energies (26 atoms, 18 k-points, bands at 16 k-points): 21 s on 16 vCPUs (AMD EPYC)"}, {"method": "r²SCAN, corrected for spin–orbit coupling", "program": "our DFT code", "structure_from": "r²SCAN", "spin_orbit_shift_from": {"formation energy": "r²SCAN+SOC in our DFT code"}, "values": {"formation energy": -1.382}, "vCPU_hours": 0.093, "longest_run": "Our DFT code, r²SCAN+SOC single point with band energies (26 atoms, 18 k-points, bands at 16 k-points): 21 s on 16 vCPUs (AMD EPYC)"}], "hybrid functionals": [{"method": "B3LYP", "program": "our DFT code", "values": {"formation energy": -1.285}, "volume_above_measured_percent": 10.0, "vCPU_hours": 1.3, "longest_run": "Our DFT code, B3LYP relaxation (26 atoms, 8 k-points, 9 steps): 2.3 min on 16 vCPUs (Intel Xeon)"}, {"method": "HSE06", "program": "our DFT code", "values": {"formation energy": -1.252}, "volume_above_measured_percent": 5.4, "vCPU_hours": 1.1, "longest_run": "Our DFT code, HSE06 relaxation (26 atoms, 8 k-points, 10 steps): 78 s on 16 vCPUs (AMD EPYC)"}, {"method": "HSE06+D3", "program": "our DFT code", "values": {"formation energy": -1.306}, "volume_above_measured_percent": -2.1, "vCPU_hours": 1.1, "longest_run": "Our DFT code, HSE06+D3 relaxation (26 atoms, 8 k-points, 8 steps): 65 s on 16 vCPUs (AMD EPYC)"}, {"method": "HSEsol", "program": "our DFT code", "values": {"formation energy": -1.311}, "volume_above_measured_percent": 0.0, "vCPU_hours": 6.5, "longest_run": "Our DFT code, HSEsol relaxation (26 atoms, 8 k-points, 10 steps): 18 min on 16 vCPUs (Intel Xeon)"}, {"method": "PBE0", "program": "our DFT code", "values": {"formation energy": -1.266}, "volume_above_measured_percent": 5.1, "vCPU_hours": 1.1, "longest_run": "Our DFT code, PBE0 relaxation (26 atoms, 8 k-points, 10 steps): 88 s on 16 vCPUs (AMD EPYC)"}, {"method": "r²SCAN0", "program": "our DFT code", "values": {"formation energy": -1.353}, "volume_above_measured_percent": 1.7, "vCPU_hours": 1.2, "longest_run": "Our DFT code, r²SCAN0 relaxation (26 atoms, 8 k-points, 7 steps): 1.7 min on 16 vCPUs (Intel Xeon)"}, {"method": "r²SCANh", "program": "our DFT code", "values": {"formation energy": -1.378}, "volume_above_measured_percent": 2.3, "vCPU_hours": 0.94, "longest_run": "Our DFT code, r²SCANh relaxation (26 atoms, 8 k-points, 7 steps): 61 s on 16 vCPUs (AMD EPYC)"}, {"method": "HSE06, corrected for spin–orbit coupling", "program": "our DFT code", "structure_from": "HSE06", "spin_orbit_shift_from": {"formation energy": "r²SCAN+SOC in our DFT code"}, "values": {"formation energy": -1.24}, "vCPU_hours": 1.0, "longest_run": "Our DFT code, HSE06+SOC single point with band energies (26 atoms, 8 k-points, bands at 3 k-points): 1.7 min on 32 vCPUs (AMD EPYC)"}]}, "without_a_value": [{"methods": ["HSE06 in VASP"], "why": "It gave no result. The electrons did not reach self-consistency."}, {"methods": ["AM05 in VASP"], "why": "It ran, and gave no value of this that we count. Its report says: Elemental O couldn't be calculated in AM05, so there is no formation energy."}, {"methods": ["r²SCAN in ABINIT"]}, {"methods": ["r²SCAN-L in VASP"], "why": "Our set-up doesn't run it."}, {"methods": ["OFR2 in VASP"], "why": "Our set-up doesn't run it."}], "notes_on_the_results": {"notes_on_several_methods": [{"methods": ["PBE+D3", "revPBE+D3", "rVV10", "r²SCAN+D3", "r²SCAN+D4", "HSE06+D3"], "note": "Its formation energy is from bcc Cs (space group Im-3m), fcc In (space group Fm-3m, not its usual form), trigonal Te (space group P3_121) and O₂ molecules."}]}}